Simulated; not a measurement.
{"series": "F crossing amorphous W–N", "what_changes": "the share of N", "about": "These values are gathered from the members' own records, and the series may have further members that aren't given here. A pair of members is compared in the methods that have both. The methods disagree on it if two put it in opposite orders, each by more than any stated margin, and it's otherwise too close to tell if one is within that margin. Signs are counted likewise. A percentage is null where the mean size is within the margin. Agreement between methods doesn't show that they're right.", "quantities": [{"quantity": "the solution energy at a cell's lowest site, from the element's gas (or diamond, or α-boron), in eV", "methods_and_checks": ["Plane-wave PAW DFT in VASP 6.6.1, as means over periodic cells of 100 to 120 atoms that learned potentials quenched. The learned potential PET-MAD-S 1.6 mapped the guest's sites and hops. r²SCAN chose among them, and relaxed the lowest site and the highest saddle. PBEsol and RPBE are single points on those structures, scaled to their own volumes of the host, and may themselves prefer others. No value includes vibrations, and the search can miss a lower site or chain. Between the cells of one glass, the activation energy of diffusion has a standard deviation of about 15%. The solution energy's is 0.06 eV for H in alloys and 0.2 eV in nitrides and carbides (of a typical 0.4 eV), 0.2 to 0.3 eV for N, O and F (about 10%), 0.3 to 0.4 eV for B, C and Cl (35 to 50%), and 0.2, 0.45 and 0.7 eV for He, S and Ar (about 20%). Br's is 0.7 eV, as large as its typical value. A smaller difference between two hosts may be chance. This sort of case hasn't been checked against measurements. For H in metallic glasses, the same calculation mostly gave barriers that were too high, by 30 to 80%, and too low a D."], "members": [{"member": "amorphous W₄N", "note": "Its record lists doubts.", "PBEsol": -2.06, "RPBE": -1.74}, {"member": "amorphous W₂N", "note": "The mean activation energies are over only 2 of the 3 cells. Its record lists doubts.", "PBEsol": -2.86, "RPBE": -2.5}, {"member": "amorphous WN", "note": "Its record lists doubts.", "PBEsol": -2.55, "RPBE": -2.11}], "agreement": {"margin": 0.05, "all methods": {"on_each_member's_sign": {"agree": 3, "disagree": 0}, "on_each_pair's_order": {"agree": 3, "disagree": 0}}}}, {"quantity": "the activation energy of permeation: the highest saddle on the lowest endless chain, from the element's gas (or diamond, or α-boron), in eV"}, {"quantity": "the activation energy of diffusion: the highest saddle on the lowest endless chain, over the lowest site, in eV", "methods_and_checks": ["Plane-wave PAW DFT in VASP 6.6.1, as means over periodic cells of 100 to 120 atoms that learned potentials quenched. The learned potential PET-MAD-S 1.6 mapped the guest's sites and hops. r²SCAN chose among them, and relaxed the lowest site and the highest saddle. PBEsol and RPBE are single points on those structures, scaled to their own volumes of the host, and may themselves prefer others. No value includes vibrations, and the search can miss a lower site or chain. Between the cells of one glass, the activation energy of diffusion has a standard deviation of about 15%. The solution energy's is 0.06 eV for H in alloys and 0.2 eV in nitrides and carbides (of a typical 0.4 eV), 0.2 to 0.3 eV for N, O and F (about 10%), 0.3 to 0.4 eV for B, C and Cl (35 to 50%), and 0.2, 0.45 and 0.7 eV for He, S and Ar (about 20%). Br's is 0.7 eV, as large as its typical value. A smaller difference between two hosts may be chance. This sort of case hasn't been checked against measurements. For H in metallic glasses, the same calculation mostly gave barriers that were too high, by 30 to 80%, and too low a D."], "members": [{"member": "amorphous W₄N", "note": "Its record lists doubts.", "PBEsol": 2.48, "RPBE": 2.35}, {"member": "amorphous W₂N", "note": "The mean activation energies are over only 2 of the 3 cells. Its record lists doubts.", "PBEsol": 3.0, "RPBE": 2.83}, {"member": "amorphous WN", "note": "Its record lists doubts.", "PBEsol": 2.74, "RPBE": 2.57}], "agreement": {"margin": 0.05, "all methods": {"on_each_member's_sign": {"agree": 3, "disagree": 0}, "on_each_pair's_order": {"agree": 3, "disagree": 0}}}}]}